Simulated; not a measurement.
{"subject": "a clean grain boundary", "material": "Ta (bcc)", "boundary": "Σ43 (761)[-111] symmetric tilt boundary", "method": "Plane-wave PAW DFT in our DFT code, at 0 K, without vibrations or spin–orbit coupling. The cell is a periodic bicrystal of 86 atoms, with two equivalent boundaries about 15 Å apart. r²SCAN relaxed its atoms (to 0.01 eV/Å, from a shaken start in place of the program's test for saddles) and its third vector, with the other two held at r²SCAN's bulk lattice. The boundary's energy is the bicrystal's excess over the perfect crystal, on the same k-points in the plane. The work of separation is the energy to part one boundary into two faces in the same repeat, so it has no plastic work and no larger reconstruction. The faces are as the cut leaves them, and may keep part of the boundary. r²SCAN relaxed the faces on a coarser mesh, and their energy is on the bicrystal's. The values in PBEsol and RPBE are single points on r²SCAN's structures, scaled evenly to each method's own bulk volume. The bicrystal's mesh has 68 k-points, a Gaussian smearing of 0.15 eV is extrapolated to none, and the smooth cutoff's middle is 450 eV in r²SCAN, 450 eV in PBEsol and 450 eV in RPBE. The search for lower electronic states was on for these energies.", "search": "Potentials only proposed the structures. 4,111 trials, many with annealing, varied the grains' slide and the boundary's number of atoms, in repeats of up to 2 coincidence cells. Most ran on the learned potential NEP89, and the learned potential PET-MAD ranked the best. The first two searches, which were independent, ended on the same energy. r²SCAN relaxed 4 candidates, and this is the lowest that ended soundly, or the simplest within 0.003 J/m² plus 0.7% of it. The cut is the weakest that the potential found among 66 flat and wavy ones.", "lab_check": "This sort missed its lab check, of clean boundaries in metals. The median of three of our higher-energy boundaries stood for a polycrystal. The energies were measured hot, and ours are at 0 K. Works of separation are unchecked.", "our_tests": "These are of samples from all our crystals. Of 62 boundaries searched again, about three times as long and from other seeds, 4 fell by 3 to 5% in energy and no other by over 1%. In 30, grains 1.7 times as thick changed the energy by 1.3% on average (at most 6.5%), and the excess volume by 0.03 Å (10% of its mean). Relaxing 13 again, with no symmetry and the program's own tolerances and test for saddles, left 12 within 0.5%, while one grain of the other transformed. On six, VASP's r²SCAN was within 3% of our DFT code's in the work of separation, and in the energy within 4%, or 0.003 J/m² for a twin of 0.02.", "doubts": ["Some of these results are doubtful; see the notes after them."], "geometry": {"relation": "The upper grain is the lower one turned by 180° about the boundary's normal.", "disorientation_deg": 15.2, "lower_grain's_directions": {"x": "[-111]", "y": "[5 -8 13]"}, "r²SCAN_lattice_constants_A": [3.305, 3.305, 3.305], "in_series": ["symmetric tilt about [-111], at 15.2° (the tilt angle, which is 0° on (110))"]}, "boundary_energy_J_m2": {"r²SCAN": 0.991, "PBEsol": 1.019, "RPBE": 0.935}, "work_of_separation_J_m2": {"r²SCAN": 4.45, "PBEsol": 4.5, "RPBE": 3.81}, "agreement": "The methods agree on the sign of the boundary's energy, and span 8% of r²SCAN's value. The methods agree on the sign of the work of separation, and span 16% of r²SCAN's value.", "r²SCAN_plain_faces": {"about": "r²SCAN relaxed the perfect crystal's slab, 14 Å thick or more and in its smallest repeat, at the flat cut on this plane that the potential found weakest. Where the grains' planes differ, it's the mean of their two slabs. The work to those faces is the work of that cleaving less the boundary's energy.", "work_of_cleaving_the_perfect_crystal_J_m2": 5.42, "work_of_separation_to_those_faces_J_m2": 4.43}, "r²SCAN_form": {"about": "A bond joins atoms within 3.99 Å. An atom is disturbed if its nearest shells, of twelve or more atoms, lie, as a root mean square, over a tenth of the shortest bond from their places in either grain. A hole's radius is the distance from its middle to the nearest nucleus. Counts are for one boundary.", "excess_volume_A3_per_A2": 0.06, "repeat_in_coincidence_cells": 1, "repeat's_area_A2": 50.6, "the_boundary's_plane_is": "a glide plane", "disturbed_atoms_per_nm2": 31.6, "net_bonds_missing_per_nm2": 0.0, "bonds_cut_in_separation_per_nm2": 55.3, "shortest_distances_A": {"bicrystal": {"Ta–Ta": 2.61}, "bulk": {"Ta–Ta": 2.86}}, "roomiest_hole's_radius_A": {"bicrystal": 1.99, "bulk": 1.85}}, "r²SCAN_sites": {"about": "The 12 most disturbed of the boundary's unlike sites, and then the bulk's.", "columns": ["element", "height_over_the_boundary_A", "in_each_repeat", "bonds", "shortest_bond_A", "mean_bond_A", "voronoi_volume_A3", "bader_charge_e"], "rows": [["Ta", 1.63, 2, 13, 2.63, 3.0, 17.2, -0.13], ["Ta", 0.43, 2, 13, 2.61, 3.0, 17.4, -0.14], ["Ta", 0.62, 2, 15, 2.83, 3.18, 19.5, 0.08], ["Ta", 1.97, 2, 15, 2.84, 3.18, 19.6, 0.09], ["Ta", 1.83, 2, 14, 2.79, 3.07, 18.2, 0.0], ["Ta", 1.83, 2, 14, 2.79, 3.03, 17.6, -0.01], ["Ta", 3.62, 2, 14, 2.64, 3.06, 17.8, -0.03], ["Ta", 2.73, 2, 14, 2.61, 3.07, 17.9, -0.03], ["Ta", 0.52, 2, 14, 2.78, 3.05, 18.1, 0.02], ["Ta", 3.0, 2, 14, 2.78, 3.08, 18.4, 0.02], ["Ta", 4.16, 2, 14, 2.79, 3.05, 17.9, 0.01], ["Ta", 4.61, 2, 14, 2.81, 3.08, 18.5, 0.01], ["Ta", "bulk", null, 14, 2.86, 3.05, 18.0, 0.0]]}, "r²SCAN_other_forms": [{"repeat_in_coincidence_cells": 1, "boundary_energy_J_m2": 1.05, "excess_volume_A3_per_A2": 0.06}, {"repeat_in_coincidence_cells": 1, "boundary_energy_J_m2": 1.079, "excess_volume_A3_per_A2": 0.06}], "r²SCAN_structure": {"about": "The relaxed bicrystal, in Cartesian Å. One boundary lies at z = 15.38, and the other at about 0.", "cell": [[2.862, 0.0, 0.0], [0.954, 17.694, 0.0], [0.0, 0.0, 30.759]], "atoms": ["Ta 2.07 1.56 0.43", "Ta 0.98 4.28 0.52", "Ta 2.83 6.92 0.62", "Ta 1.46 9.20 1.63", "Ta 3.44 11.90 1.83", "Ta 2.49 14.53 1.83", "Ta 1.66 17.24 1.97", "Ta 2.85 2.54 2.73", "Ta 1.84 5.19 3.00", "Ta 0.65 7.68 3.62", "Ta 2.55 10.36 4.04", "Ta 1.58 13.06 4.16", "Ta 3.54 15.74 4.25", "Ta 1.70 0.69 4.61", "Ta 0.83 3.43 5.14", "Ta 2.63 6.07 5.65", "Ta 1.63 8.73 6.14", "Ta 0.68 11.42 6.43", "Ta 2.61 14.11 6.54", "Ta 1.69 16.78 6.74", "Ta 2.66 1.73 7.16", "Ta 1.67 4.42 7.69", "Ta 0.68 7.12 8.22", "Ta 2.61 9.76 8.64", "Ta 1.68 12.43 8.83", "Ta 3.61 15.12 8.95", "Ta 1.71 0.11 9.24", "Ta 0.71 2.77 9.73", "Ta 2.51 5.42 10.24", "Ta 1.64 8.15 10.77", "Ta 0.75 10.80 11.13", "Ta 2.71 13.48 11.22", "Ta 1.75 16.18 11.34", "Ta 2.69 1.17 11.76", "Ta 1.50 3.65 12.38", "Ta 0.49 6.31 12.65", "Ta 2.64 9.30 13.41", "Ta 1.80 12.01 13.55", "Ta 0.86 14.64 13.55", "Ta 2.83 17.34 13.75", "Ta 0.50 1.93 14.76", "Ta 2.36 4.57 14.86", "Ta 1.27 7.29 14.95", "Ta 1.75 16.13 15.81", "Ta 2.84 13.41 15.90", "Ta 0.98 10.77 16.00", "Ta 2.36 8.49 17.01", "Ta 0.38 5.79 17.21", "Ta 1.32 3.17 17.21", "Ta 2.16 0.45 17.35", "Ta 0.97 15.16 18.11", "Ta 1.98 12.50 18.38", "Ta 3.17 10.02 19.00", "Ta 1.27 7.33 19.42", "Ta 2.23 4.63 19.54", "Ta 0.28 1.96 19.63", "Ta 2.11 17.00 19.99", "Ta 2.98 14.27 20.52", "Ta 1.18 11.62 21.03", "Ta 2.19 8.96 21.52", "Ta 3.14 6.27 21.81", "Ta 1.21 3.58 21.92", "Ta 2.13 0.91 22.12", "Ta 1.16 15.97 22.54", "Ta 2.15 13.27 23.07", "Ta 3.13 10.58 23.60", "Ta 1.21 7.93 24.02", "Ta 2.13 5.26 24.21", "Ta 0.20 2.57 24.33", "Ta 2.10 17.58 24.62", "Ta 3.11 14.92 25.11", "Ta 1.31 12.27 25.62", "Ta 2.18 9.54 26.15", "Ta 3.06 6.89 26.51", "Ta 1.11 4.21 26.60", "Ta 2.07 1.51 26.72", "Ta 1.12 16.52 27.14", "Ta 2.31 14.04 27.76", "Ta 3.33 11.38 28.03", "Ta 1.18 8.40 28.79", "Ta 2.02 5.68 28.93", "Ta 2.96 3.06 28.93", "Ta 0.98 0.35 29.13", "Ta 3.31 15.77 30.14", "Ta 1.45 13.13 30.23", "Ta 2.54 10.41 30.33"]}, "notes_on_the_results": {"doubts": ["The grains are distorted even in their middles (an atom's neighbours lie up to 0.15 Å from their places), so the two boundaries interact. ", "Its other forms may differ from it only in their grains' thickness.", "In r²SCAN the cleaved cell is spin-polarised."]}, "run_times": ["search for the boundary's low forms, on the learned potential NEP89 (in LAMMPS) and the learned potential PET-MAD, 2 runs: 925 to 942 s each on 16 vCPUs (AMD EPYC).", "r²SCAN relaxation of the bulk, in our DFT code (1 atoms): 16 s on 16 vCPUs (AMD EPYC).", "r²SCAN relaxation of one form of the boundary, with single points of it and of the perfect crystal, in our DFT code, 4 runs (78 to 86 atoms): 368 to 768 s each on 16 vCPUs (AMD EPYC 9R45, Intel Xeon).", "r²SCAN single points of the bicrystal and the perfect crystal, in our DFT code (43 atoms): 2,592 s on 16 vCPUs (Intel Xeon).", "search for the weakest cut, on the learned potential PET-MAD (86 atoms): 43 s on 16 vCPUs (Intel Xeon).", "r²SCAN relaxation and single point of the cleaved cell, in our DFT code, in which at least one calculation stopped for want of memory (86 atoms): 2,894 s on 16 vCPUs (Intel Xeon).", "r²SCAN relaxation and single point of the cleaved cell, in our DFT code, 2 runs (40 to 86 atoms): 69 to 158 s each on one H100.", "PBEsol relaxation of the bulk, in our DFT code (1 atoms): 15 s on 16 vCPUs (AMD EPYC).", "PBEsol single points of the bicrystal and the perfect crystal, in our DFT code (43 atoms): 42 s on one H100.", "PBEsol single point of the cleaved cell, in our DFT code (86 atoms): 52 s on one H100.", "RPBE relaxation of the bulk, in our DFT code (1 atoms): 19 s on 16 vCPUs (AMD EPYC).", "RPBE single points of the bicrystal and the perfect crystal, in our DFT code (43 atoms): 53 s on one H100.", "RPBE single point of the cleaved cell, in our DFT code (86 atoms): 63 s on one H100.", "r²SCAN single points of the bicrystal and the perfect crystal, in our DFT code, 2 runs (80 atoms): 61 to 69 s each on one H100.", "search for the perfect crystal's weakest flat cut, on the learned potential PET-MAD (40 atoms): 21 s on 8 vCPUs (Intel Xeon)."]}